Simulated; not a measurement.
{"formula": "RhSnRuO6", "space_group": "P4_2nm", "property": "Mössbauer parameters", "of": {"nucleus": "99Ru"}, "method": {"name": "r²SCAN", "program": "dft", "known_error": "In our tests its isomer shifts missed 11 measured ones by 0.06 mm/s on average, of a range of 1.9."}, "notes": ["The parameters are for atoms at rest. Velocities are for the γ ray of 89.4 keV. The coupling is eQVzz, for the excited level's tabulated quadrupole moment Q of +231 mb (Stone, IAEA, INDC(NDS)-0833, 2021).", "The hyperfine field rests on the calculated magnetic order, leaves out its orbital and dipolar parts, which can be as large, and isn't given as a value. In our tests on two oxides, with parallel spins, it was 0.9 and 2.9 times the measured one.", "The isomer shift is against Ru metal, from the density at the nucleus by a straight line that is fitted to the measured shifts of 11 sites. Four of those are complex ions, which we calculated in salts of our own choice. We haven't compared this nucleus's calculated couplings with measured ones.", "Spin–orbit coupling is left out, which can move the gradients at and beside Sn. In our tests it moved some heavy elements' by next to nothing, and Bi's in Bi₂Se₃ by over half.", "The gradients are those of the magnetic state, whose order, uneven filling of the orbitals or slight distortion can give a site a gradient or an asymmetry that the structure's symmetry forbids.", "The gradient at Ru depends on how its open d shell is filled, which spin–orbit coupling, left out here, can change. In our tests on four salts of Fe with nearly degenerate d orbitals, the splittings were mostly 1.6 to 3 times too large.", "The remaining notes are on the crystal's structure and ground state.", "Without a U, r²SCAN can turn an insulating oxide or halide with moments into a metal.", "The magnetic orders were compared without spin–orbit coupling, which is strong on Ru, and can change which is lowest.", "r²SCAN can give a metal moments that are too large, or that the real one lacks, and can choose the wrong order."], "values": {"sites": {"Ru": {"isomer_shift_mm_per_s": -0.15, "quadrupole_coupling_mm_per_s": 1.28, "Vzz_1e21_V_per_m2": 16.5, "asymmetry": 0.13, "Vzz_axis": "at right angles to c (towards a neighbouring O)", "contact_hyperfine_field_T": null}}}, "structure": {"cell": {"a": 4.584, "c": 9.454}, "sites": [["Rh", "2a", 0, 0, 0], ["Sn", "2a", 0, 0, 0.3317], ["Ru", "2a", 0, 0, 0.6638], ["O", "4c", 0.1858, 0.1858, 0.8308], ["O", "4c", 0.1954, 0.1954, 0.5028], ["O", "4c", 0.1999, 0.1999, 0.1625]], "relaxed_in": "r²SCAN", "starting_structure": "a calculated one from the Alexandria database"}, "ground_state": {"method": "r²SCAN", "program": "dft", "energy_above_hull_meV_per_atom": 73, "magnetic_order": "ferrimagnetic"}, "notes_on_the_results": {"notes": ["At Ru the calculation gives a contact hyperfine field of −28.7 T, counted as positive along the crystal's net spin moment.", "By Löwdin's projections, Ru's d orbitals hold 6.15 electrons, and dxy + dx²−y² − (dxz + dyz)/2 − dz² is +0.55, with z along the axis of Vzz. These counts move charge from anions to cations, so they compare only between sites with like neighbours, and to about 0.03 electron. A positive imbalance makes Vzz more positive, but uneven p orbitals, which aren't counted, often outweigh it."]}, "run_times": {"this_property": ["r²SCAN single point with electric field gradients, 2 runs (18 atoms, spin-polarised): 50 s (432 k-points) and 2.2 min (968 k-points) on 16 vCPUs (AMD EPYC).", "r²SCAN single point (18 atoms, 512 k-points, spin-polarised): 88 s on 16 vCPUs (AMD EPYC).", "Together these used 72 vCPU-minutes."]}}